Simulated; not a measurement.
{"formula": "MgGeO3", "space_group": "R-3", "property": "point defect", "of": {"defect": "Al on Ge's site"}, "method": {"name": "r²SCAN supercell at one k-point, searched from several starting structures in PBEsol, relaxed in VASP, given its energies by single points in our DFT code, corrected for its size, and set against HSE06's band edges", "program": "VASP 6.6.1 for the supercells' structures, with our DFT code for their energies, our DFT code for the band edges and the permittivity, and pydefect 0.10.1 for the correction", "known_error": "Twenty-four acceptors' levels were 0.26 eV from measured ones on average, and mostly too deep, and localised holes were up to 0.8 eV too deep; formation energies were 0.5 eV off for Schottky and Frenkel pairs, nearly all in halides, and a like calculation of neutral oxygen vacancies was 0.8 eV off. All those tests but the oxygen vacancies' had VASP's energies for the supercells, and not our DFT code's. The cells weren't relaxed again in our DFT code, which would usually change the energies only slightly. A capture's relaxation and emission peak are more sensitive to that."}, "notes": ["Charges from +1 to −1 were calculated, in a supercell of 80 atoms whose images lie 9.9 Å apart. There, at one mean-value k-point, away from Γ, VASP relaxed eleven defect structures with PBEsol, and then, with r²SCAN, the best at each charge that the defect held. A relaxation stops, often at its first step in the second functional, once it is predicted to gain under 4 meV more in the first or 8 meV in the second, and that gain is counted. One that runs out of steps may have up to 50 meV left. The size correction (after Kumagai and Oba) uses a static permittivity of 10.2.", "The remaining notes are on the crystal's structure and ground state.", "The measured crystal that matches it was made under high pressure, and may be only metastable at normal pressure.", "A real form can lie above another if it is made at high pressure or temperature. DFT can also misrank two forms, as r²SCAN puts rutile above anatase, and hcp Co above bcc.", "The gap in r²SCAN is typically 20 to 30% too narrow, by our tests."], "caution": "Some of these results are doubtful; see the notes after them.", "structure": {"cell": {"a": 4.943, "c": 13.749}, "sites": [["Mg", "6c", 0, 0, 0.1415], ["Ge", "6c", 0, 0, 0.3463], ["O", "18f", 0.0175, 0.3759, 0.9227]], "relaxed_in": "r²SCAN", "starting_structure": "a measured one from the Crystallography Open Database"}, "values": {"host_band_gap_eV": 5.94, "stable_charges": [0, -1], "further_charges_may_be_stable": true, "transition_levels": [{"charges": "0/-1", "above_valence_band_eV": 1.68, "below_conduction_band_eV": 4.26, "kind": "hole localised at the defect"}], "formation_energy_with_fermi_level_at_valence_band_top_eV": {"0": 1.92, "-1": 3.6}, "formation_energy_with_fermi_level_in_mid_gap_eV": 0.63, "growth_for_these_energies": {"favours_the_defect": "most", "chemical_potentials_from_elements_at_0_K_eV": {"Al": -6.67, "Ge": -3.25}, "in_equilibrium_with": ["O₂ gas at 1000 K and 1 bar", "solid GeO₂ from the Materials Project", "solid Al₂GeO₅ (structure by analogy)"]}, "unpaired_electrons": {"0": 1, "-1": 0}, "capture_of_a_carrier": {"charge_before": 0, "captures": "electron", "zero_phonon_line_eV": 4.26, "relaxation_energy_eV": 1.39, "mean_phonon_energy_meV": 64, "huang_rhys_factor": 21.8, "classical_barrier_to_nonradiative_capture_eV": 1.47, "emission_peak_if_radiative_eV": 2.86, "emission_width_at_300_K_eV": 0.77}}, "ground_state": {"method": "r²SCAN", "program": "our DFT code", "energy_above_hull_meV_per_atom": 9, "magnetic_order": "none"}, "notes_on_the_results": {"notes": ["Aligned by the mean electrostatic potential, HSE06's valence-band top lies 0.83 eV below r²SCAN's, and its conduction-band bottom 0.27 eV above r²SCAN's, whose gap is 4.84 eV with the supercell's settings. Unless it is said below, a deep level stays put while those edges move, so its depth changes by that edge's shift.", "The formation energies and levels are from single points in our DFT code with r²SCAN, at the same k-point, on the structures that VASP relaxed: the perfect cell's and the defect's at charges of +1, 0 and −1, and also as the trapped hole distorts it. The elements' energies are our DFT code's too, as the chemical potentials are. The structures, the spins, the orbitals that decide which states count and the relaxation that follows a capture are VASP's. So are r²SCAN's own gap and band edges above, and the energy by which the perfect crystal traps a carrier, which therefore compares only roughly with the energies here.", "At the level (0/−1) the hole is localised on a single O (one with 1 Al, 1 Ge and 2 Mg neighbours). Its energy is taken from the orbital that it empties, in the distorted cell with that orbital filled, since r²SCAN would spread it out, and moves with the valence-band top from r²SCAN to HSE06. It isn't known whether the defect can turn positive, since no starting structure put a second hole into the first one's distortion.", "At a charge of −1, it has 6 O at 1.86 to 1.96 Å, where Ge had 6 O at 1.86 to 1.95 Å. At a charge of 0 the defect has the localised hole. 75% of its orbital is on one O, with 10% on another O nearby. The first O's bond to Al, of 1.87 Å, lengthens by 0.04 Å, its bond to Ge, of 1.91 Å, lengthens by 0.15 Å, and its 2 bonds to Mg, of 1.99 to 2.13 Å, lengthen by between 0.07 and 0.28 Å.", "At a charge of 0 the defect can capture an electron from the conduction-band bottom, which frees 4.26 eV. The atoms then move, by 1.8 amu^½ Å in mass-weighted distance, and give 1.39 eV to phonons, so the emission peaks at 2.86 eV. Of that relaxation, 0.43 eV is the correction for the cell's size, mostly for the ions' polarisation beyond it. The motion and its forces are only those within the cell. By the forces that set off that motion, the phonons' mean energy is 64 meV, and so the Huang–Rhys factor is 22. That makes the band 0.70 eV wide at half its height in the cold, and 0.77 eV at 300 K. The two states' parabolas cross 1.5 eV up, which is the classical barrier to capture without light. Any error in HSE06's gap passes into these energies. Stiff modes rule the phonons' mean energy, so the Huang–Rhys factor is a lower bound. In our tests in GaN, this method's emission peaks were 0.15 to 0.9 eV too low.", "By this method a hole also traps itself in the perfect crystal, by 0.81 eV, so no more than the rest of its depth binds it to the defect.", "O₂ is taken as no richer than at 1000 K and 1 bar, and all else is at 0 K. With the Fermi level less than 2.34 eV below the conduction-band bottom its energy is below zero, so it would form until it had pushed the Fermi level back.", "Only the nearest neighbours are listed, so longer bonds may be left out. HSE06 often makes so wide a gap too narrow, by a few tenths of an eV or, in the widest, by over 2 eV, so levels may lie further from one edge or both than is given, and one just inside the true gap may be missed. The edges' error also passes into the formation energies of charged states, and of those with a shallow or localised carrier.", "The remaining notes are on the crystal's structure and ground state.", "The crystal lies 9 meV per atom above another structure of this formula, a measured one (COD 9000963) in space group C2/c."]}, "run_times": {"this_property": ["Our DFT code, r²SCAN single point, 6 runs: from 6 s (10 atoms, 100 k-points) to 47 s (80 atoms, 1 k-point, spin-polarised) on 4 vCPUs, summing to 2.7 min.", "Our DFT code, HSE06 single point with band energies (10 atoms, 4×4×4 k-mesh, bands at 2 k-points): 13 s on 16 vCPUs (AMD EPYC).", "Our DFT code, r²SCAN single point with band energies, 2 runs (10 atoms, 6×6×6 k-mesh): 7 s (bands at 4 k-points) and 8 s (bands at 18 k-points) on 4 vCPUs.", "Our DFT code, r²SCAN DFPT Γ-point phonons, permittivity and Born charges with their ground state (10 atoms, 100 k-points, further k-points of its own for the field's response): 8 s on 16 vCPUs (AMD EPYC).", "pydefect, finite-size charge corrections, 20 runs: 2 to 4 s each on 4 vCPUs, summing to 53 s.", "Its runs, timed or not, include those on the perfect crystal, and any on an element, but not those behind its hull of competing phases."]}}